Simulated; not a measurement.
{"formula": "Zn2ICl3", "space_group": "Pmm2", "property": "orbital make-up of the electronic states", "method": {"name": "r²SCAN+rVV10, with Löwdin's projections of the states", "program": "our DFT code", "known_error": "In our tests on 61 crystals, our DFT code and VASP agreed within 0.05 eV on a centre and 1 point on a share nine times in ten, but another choice of orbitals often changes a share by 10 to 60% of itself, and typically moves a centre by 0.1 eV, or by 0.3 for an early metal's d and 0.7 for a metal's p."}, "notes": ["Our DFT code projects the states on free atoms' orbitals, made orthogonal by Löwdin's method, and our own script averages over energy, so counts and shares are approximate.", "A shell's centre is the mean energy of the middle 80% of its filled states, over all its element's atoms, and its marks are the means around their 10% and 90% points. Its count includes its share of the bonds, so a formally empty shell has one too.", "In our tests against measurement (in arXiv:1505.05245 and arXiv:2007.11150), r²SCAN put the d states of Zn and Cd 1.6 to 3.2 eV too high.", "Energies are from the valence-band top, and states are counted down to −17 eV. A shell may have gaps between its marks, so its centre is a mean and needn't be a level. Weight in a distant band can pull a mark far out, and the centre too.", "The shares of the highest filled and the lowest empty state are means over any states that are degenerate with them. Those within 0.3 eV can differ, since a flatter band nearby can outweigh that state.", "These states are calculated without spin–orbit coupling, which would split I 5p.", "The remaining notes are on the crystal's structure and ground state.", "The gap of a halide in r²SCAN+rVV10 is typically 25 to 35% too narrow, by our tests."], "caution": "Some of these results are doubtful; see the notes after them.", "values": {"filled_shells": {"Zn 3d": {"electrons_per_atom": 10.0, "centre_eV": -7.07, "lower_mark_eV": -7.5, "upper_mark_eV": -6.1}, "I 5p": {"electrons_per_atom": 5.5, "centre_eV": -2.37, "lower_mark_eV": -4.9, "upper_mark_eV": -0.8}, "Cl 3p": {"electrons_per_atom": 5.7, "centre_eV": -3.73, "lower_mark_eV": -6.3, "upper_mark_eV": -2.4}}, "shares_within_0.3_eV_of_the_valence_band_top_percent": {"I 5p": 98, "Cl 3p": 1, "Zn 3d": 1, "the rest": 1}, "shares_within_0.3_eV_of_the_conduction_band_bottom_percent": {"Cl 3p": 13, "I 5p": 3, "the rest": 83}, "shares_of_the_highest_filled_state_percent": {"I 5p": 99, "Zn 3d": 1}, "shares_of_the_lowest_empty_state_percent": {"Cl 3p": 11, "I 5p": 3, "the rest": 85}}, "structure": {"cell": {"a": 3.79, "b": 3.9, "c": 10.717}, "sites": [["Zn", "1a", 0, 0, 0], ["Zn", "1d", 0.5, 0.5, 0.4624], ["I", "1b", 0, 0.5, 0.8429], ["Cl", "1b", 0, 0.5, 0.3438], ["Cl", "1c", 0.5, 0, 0.122], ["Cl", "1c", 0.5, 0, 0.5778]], "relaxed_in": "r²SCAN+rVV10", "starting_structure": "a calculated one from the Open Quantum Materials Database"}, "ground_state": {"method": "r²SCAN+rVV10", "program": "our DFT code", "energy_above_hull_meV_per_atom": 33, "magnetic_order": "none"}, "notes_on_the_results": {"notes": ["The rest of the states lies in shells that aren't named, such as most elements' outer s, or in no orbital, as between the atoms. At the conduction-band bottom it is so large that the named shells are a poor description. Most metals' empty p shells aren't projected on, so their neighbours' counts and shares take in part of that weight."]}, "run_times": {"this_property": ["Our DFT code, r²SCAN+rVV10 single point with density of states (6 atoms, 147 k-points, 1,260-point k-mesh for the density of states): 29 s on 16 vCPUs (Intel Xeon)."]}}